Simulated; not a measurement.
{"formula": "Sc3Ni11Si4", "space_group": "P6_3/mmc", "property": "Bader charges", "method": {"name": "r²SCAN, with Bader's analysis of the density", "program": "our DFT code", "known_error": "In our tests on over 100 crystals, our DFT code's and VASP's mean charges of an element differed by 0.01 e in the median, and by about 0.3 e at most, in perchlorates, where our DFT code's match a calculation with all the electrons."}, "notes": ["Sites are numbered by element in the order of the structure's list, and are given only where an element's atoms differ by 0.05 e or more.", "A Bader charge is not an oxidation state: in a salt it's usually smaller, and in an alloy it also counts how the atoms share the space.", "Our own script averages the atoms' charges, and gives any maximum of the density on a bond between two like atoms of a non-metal or metalloid to those atoms.", "Electrons between the atoms, as in an electride, count as an atom's unless the density has a maximum there."], "structure": {"cell": {"a": 7.88, "c": 8.259}, "sites": [["Sc", "6h", 0.1973, 0.3946, 0.25], ["Ni", "4f", "1/3", "2/3", 0.0018], ["Ni", "6h", 0.5613, 0.1226, 0.25], ["Ni", "12k", 0.1537, 0.3074, 0.593], ["Si", "2b", 0, 0, 0.25], ["Si", "6g", 0.5, 0, 0]], "relaxed_in": "r²SCAN", "starting_structure": "a calculated one from the Materials Project"}, "values": {"mean_charges_e": {"Sc": 1.59, "Ni": -0.47, "Si": 0.09}, "charges_of_unlike_sites_e": {"Ni1": -0.78, "Ni2": -0.57, "Ni3": -0.31, "Si1": -0.32, "Si2": 0.23}, "mean_basin_volumes_Å3": {"Sc": 9.9, "Ni": 12.8, "Si": 13.0}}, "ground_state": {"method": "r²SCAN", "program": "our DFT code", "energy_above_hull_meV_per_atom": 85, "magnetic_order": "none"}, "run_times": {"this_property": ["Our DFT code, r²SCAN single point with Bader charges (36 atoms, 294 k-points): 62 s on 16 vCPUs (AMD EPYC)."]}}